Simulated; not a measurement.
{"formula": "Ca2SnRuO6", "space_group": "P2_1/c", "property": "relaxed structure and formation energy", "method": {"name": "r²SCAN", "program": "dft", "known_error": "On oxides and halides in our tests, it missed measured formation enthalpies by 0.07 eV per atom and volumes by 1% on average. Its competing phases and elements may have used one too. Put on one zero, their energies agreed within 0.13 meV per atom in nine of ten, but about one magnetic run in fifty ended in another state."}, "notes": ["A learned potential took the relaxation's first steps, and DFT finished it. No distortion of lower symmetry was looked for, except any that an order of spins or orbitals brings, so the crystal may be unstable against one.", "The values with spin–orbit coupling rest on a further run, with no atom moved and the spins started along c. All the others leave it out.", "The hull is built from a list of measured and predicted phases of these elements, in the same method. Most of those were relaxed by a learned potential and then loosely by DFT, which in a few left the potential's cell as it was.", "In our tests the cohesive energies of 22 transition metals missed by 0.4 eV per atom on average, and a compound carries its elements' errors in proportion.", "A label such as O1 counts that element's sites, in the structure's order.", "Our list of phases has no other structure of this formula, so none was compared.", "The magnetic orders were compared without spin–orbit coupling, which is strong on Ru, and can change which is lowest.", "r²SCAN can choose the wrong magnetic order, or give one to a crystal that really has none."], "caution": "Some of these results are doubtful; see the notes after them.", "structure": {"cell": {"a": 5.424, "b": 5.639, "c": 9.441, "beta": 124.23}, "sites": [["Ca", "4e", 0.2655, 0.0562, 0.7504], ["Sn", "2a", 0, 0, 0], ["Ru", "2d", 0.5, 0, 0.5], ["O", "4e", 0.1494, 0.0385, 0.2521], ["O", "4e", 0.2583, 0.6965, 0.0499], ["O", "4e", 0.3586, 0.2035, 0.0559]], "relaxed_in": "r²SCAN", "before_relaxation": {"source": "a calculated one from the Alexandria database", "space_group": "P2_1/c", "cell": {"a": 5.5, "b": 5.705, "c": 9.569, "beta": 124.54}, "sites": [["Ca", "4e", 0.2659, 0.0568, 0.7499], ["Sn", "2a", 0, 0, 0], ["Ru", "2d", 0.5, 0, 0.5], ["O", "4e", 0.1493, 0.0394, 0.255], ["O", "4e", 0.2572, 0.6969, 0.0541], ["O", "4e", 0.3637, 0.204, 0.0565]]}}, "values": {"formation_energy_eV_per_atom": -2.249, "energy_above_hull_meV_per_atom": 39, "cohesive_energy_eV_per_atom": 5.33, "band_gap_eV": 0.51, "gap_is_direct": false, "least_direct_gap_eV": 0.58, "density_g_per_cm3": 5.51, "volume_Å3_per_atom": 11.94, "magnetic_order": "antiferromagnetic", "kind_of_order_is_decided_in_this_method": true, "net_moment_μB_per_formula_unit": 0.0, "formation_energy_with_spin_orbit_eV_per_atom": -2.247, "band_gap_with_spin_orbit_eV": 0.48, "dimensions_of_bonding": 3, "is_polar": false, "nearest_neighbours_Å": {"Ru–O": 1.97, "Sn–O": 2.05, "Ca–O": 2.3}, "neighbours": {"Ca": "8 O at 2.30 to 2.77 Å [1 more O at 3.23 Å]", "Sn": "6 O (4 at 2.05 and 2 at 2.09 Å) [SnO₆ octahedron, angles 87 to 93°]", "Ru": "6 O (2 at 1.97 and 4 at 2.03 Å) [RuO₆ octahedron]", "O1": "1 Ru at 2.03 Å, 1 Sn at 2.05 Å (Ru–O–Sn 146°) and 2 Ca at 2.30 and 2.37 Å", "O2": "1 Ru at 1.97 Å, 1 Sn at 2.09 Å (Ru–O–Sn 149°) and 3 Ca (1 at 2.35, 1 at 2.59 and 1 at 2.77 Å)", "O3": "1 Ru at 2.03 Å, 1 Sn at 2.05 Å (Ru–O–Sn 147°) and 3 Ca (1 at 2.33, 1 at 2.55 and 1 at 2.76 Å)"}, "shortest_distances_of_other_pairs_Å": {"Ca–Ru": 3.17, "Ca–Sn": 3.18, "Ca–Ca": 3.8, "Sn–Ru": 3.9}, "lowest_mixture_of_other_formulas": [{"formula": "CaRuO3", "space_group": "Pnma", "share_of_atoms": 0.5, "formation_energy_eV_per_atom": -2.075, "structure_is_from": "the Materials Project"}, {"formula": "CaSnO3", "space_group": "Pnma", "share_of_atoms": 0.5, "formation_energy_eV_per_atom": -2.5, "structure_is_from": "the Materials Project"}], "energy_above_that_mixture_meV_per_atom": 39}, "notes_on_the_results": {"notes": ["Through its 8 O, Ca shares faces with 1 Sn and 1 Ru, edges with 4 Ca, 2 Sn and 2 Ru, and corners with 6 Ca, 1 Sn and 1 Ru. Through its 6 O, Sn shares faces with 2 Ca, edges with 4 Ca, and corners with 2 Ca and 6 Ru. Through its 6 O, Ru shares faces with 2 Ca, edges with 4 Ca, and corners with 2 Ca and 6 Sn.", "The formation energy is relative to fcc Ca, grey Sn, hcp Ru and O₂ molecules.", "The band gap is indirect, from a point near k = (0.28, 0.15, −0.69) to the zone-boundary point k = (0.5, 0.5, −0.5). The least direct gap lies at the zone-boundary point k = (0.5, 0, 0). Here k is in the reciprocal axes of the conventional cell.", "Without a U, the gap in r²SCAN of a compound with moments on an open d shell can be several times too narrow."]}, "run_times": {"relaxation_and_ground_state": ["The learned potential PET-MAD, first guess at the structure, which DFT may not use (20 atoms): 13 s on 4 vCPUs (AMD EPYC).", "r²SCAN single point, 2 runs (20 atoms): 22 s (72 k-points, light settings) and 35 s (36 k-points, spin-polarised) on 4 vCPUs (Intel Xeon).", "r²SCAN single point, 13 runs (spin-polarised): from 10 s (20 atoms, 72 k-points, light settings) to 41 s (40 atoms, 48 k-points, light settings) on 16 vCPUs (AMD EPYC), summing to 4.8 min.", "r²SCAN relaxation (20 atoms, 72 k-points, spin-polarised, 11 steps): 38 s on 16 vCPUs (AMD EPYC).", "r²SCAN single point with band energies, 3 runs (20 atoms, spin-polarised): from 16 s (60 k-points, bands at 19 k-points) to 67 s (160 k-points, bands at 280 k-points) on 16 vCPUs (AMD EPYC), summing to 2.1 min.", "r²SCAN+SOC single point with band energies (20 atoms, 60 k-points, bands at 19 k-points): 2.2 min on 16 vCPUs (AMD EPYC).", "Together these used 2.7 vCPU-hours."]}}